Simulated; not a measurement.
{"formula": "NbIrSn", "space_group": "F-43m", "property": "piezoelectric response", "method": {"name": "r²SCAN, from the Berry phases and stresses of strained cells, the Born charges and the vibrations at Γ, at 0 K", "program": "dft", "known_error": "In our tests of r²SCAN on three crystals like wurtzite, d₃₃ was 2 to 20% from the measured one, and a soft crystal's coefficients, or those whose electrons' and atoms' parts largely cancel, can be much further off."}, "notes": ["The coefficients are the independent ones of one domain, in Voigt's notation, with x along a and y in the plane of a and b. e is for a held strain, and d for a free crystal. Both change sign in the inverted crystal.", "The values leave out spin–orbit coupling.", "The remaining notes are on the crystal's structure and ground state.", "In an intermetallic compound, boride, carbide or silicide of a transition metal, the gap in r²SCAN can be too wide as well as too narrow."], "structure": {"cell": {"a": 6.202}, "sites": [["Nb", "4a", 0, 0, 0], ["Ir", "4c", 0.25, 0.25, 0.25], ["Sn", "4b", 0.5, 0.5, 0.5]], "relaxed_in": "r²SCAN", "starting_structure": "a calculated one from the Alexandria database"}, "values": {"largest_longitudinal_e_C_per_m2": 1.15, "largest_longitudinal_d_pC_per_N": 7.0, "largest_shear_d_pC_per_N": 12.1, "size_of_hydrostatic_d_pC_per_N": 0.0, "largest_longitudinal_g_mV_m_per_N": 25.3, "largest_thickness_coupling_k2_percent": 1.7, "largest_shear_thickness_coupling_k2_percent": 4.4, "largest_clamped_film_e31f_C_per_m2": 1.16, "largest_harvesting_figure_GPa": 5.0, "e_C_per_m2": {"e14": -1.0}, "d_pC_per_N": {"d14": -12.1}, "elastic_constants_GPa": {"C11": 285, "C12": 139, "C44": 82.3}}, "ground_state": {"method": "r²SCAN", "program": "dft", "energy_above_hull_meV_per_atom": 0, "magnetic_order": "none"}, "notes_on_the_results": {"notes": ["The longitudinal e is largest in size along [111], at −1.15 C/m². Of that, −0.54 comes from the electrons with the atoms held, and −0.61 from the atoms' shifts, to which the vibration at 194 cm⁻¹ (50% Ir, 38% Nb and 12% Sn, by kinetic energy) gives −0.86.", "A plate's most nearly longitudinal thickness vibration has a coupling k² of up to 1.7%, with the plate's normal along [111]. Along it, the static permittivity with the cell held is 29.8, and the stiffness against stretching is 298 GPa. A shear thickness vibration's k² is up to 4.4%, with the normal along [110]. Its motion is along (x, y, z) = (0.00, 0.00, 1.00), with an e of 1.00 C/m² in size and a stiffness at zero field of 82.3 GPa. The static permittivity along that normal is 29.8.", "In a film that its substrate holds in the plane, the transverse coefficient e₃₁,f, which is the charge on its faces for a stretch in the plane, is up to 1.16 C/m² in size, with the film's normal along (x, y, z) = (0.48, 0.48, 0.73). With that normal, e₃₁,f is +1.16 C/m² for a stretch along (x, y, z) = (0.71, −0.71, 0.00), against +0.73 for one across that. Of the +1.16, +0.54 comes from the electrons with the atoms held, and +0.62 from the atoms' shifts, to which the vibration at 194 cm⁻¹ (50% Ir, 38% Nb and 12% Sn, by kinetic energy) gives +0.86. The harvesting figure e₃₁,f²/ε is up to 5.0 GPa, with the normal along (x, y, z) = (0.48, 0.48, 0.73), where the film's relative permittivity is 30.5.", "In size, the largest longitudinal d is 7.0 pC/N, along [111]. The largest voltage coefficient g of a plate with electrodes on its faces, which is d over the free crystal's permittivity, both along its normal, is 25.3 mV m/N, along [111]. The largest shear coefficient of any cut is 12.1 pC/N in size, with the field along [001], and the shear in the plane normal to the field. The crystal isn't polar, so an equal pressure on all sides gives no polarisation."]}, "run_times": {"this_property": ["r²SCAN DFPT Γ-point phonons, permittivity and Born charges with their ground state (3 atoms, 7×7×7 k-mesh, further k-points of its own for the field's response): 31 s on 4 vCPUs (AMD EPYC).", "r²SCAN single point with Berry-phase polarisation, 3 runs (3 atoms, 8×8×8 k-mesh): 8 to 15 s each on 4 vCPUs (AMD EPYC), summing to 38 s.", "Together these used 4.6 vCPU-minutes."]}}